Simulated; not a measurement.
{"formula": "LiPtF6", "space_group": "R-3", "property": "phonon-limited electrical resistivity", "method": {"name": "An attempt at harmonic phonons and their coupling to each spin's electrons by linear response in PBEsol, without spin–orbit coupling, and then at the Boltzmann equation with the spins held as they came out, whose result our own script scales to the converged plasma energies", "program": "dft"}, "notes": ["Magnons and disorder of the spins are left out. They add to the resistivity and mix the two spins' currents, the more so the nearer the ordering temperature is, which isn't calculated here. Spin–orbit coupling, which mixes the spins, is left out too, and may matter with Pt.", "These numbers are for spins that are held in order, which can itself make directions differ. If the real crystal orders only below 300 K, or not at all, then at 300 K its current isn't polarised, and any disordered moments may scatter more than the phonons do.", "It's in PBEsol since we don't run r²SCAN's linear response on magnets.", "The remaining notes are on the crystal's structure and ground state.", "The ground state's two gaps alone don't show whether spin–orbit coupling has inverted the bands.", "Without a U, r²SCAN can turn an insulating oxide or halide with moments into a metal.", "The magnetic orders were compared without spin–orbit coupling, which is strong on Pt, and can change which is lowest.", "r²SCAN can give a metal moments that are too large, or that the real one lacks, and can choose the wrong order."], "caution": "Some of these results are doubtful; see the notes after them.", "values": {"resistivity_300K_microohm_cm": null}, "structure": {"cell": {"a": 4.962, "c": 13.533}, "sites": [["Li", "3a", 0, 0, 0], ["Pt", "3b", 0, 0, 0.5], ["F", "18f", 0.0128, 0.3665, 0.2483]], "relaxed_in": "r²SCAN", "starting_structure": "a calculated one from the Materials Project"}, "ground_state": {"method": "r²SCAN", "program": "dft", "energy_above_hull_meV_per_atom": 0, "magnetic_order": "ferromagnetic"}, "notes_on_the_results": {"notes": ["With spin–orbit coupling the ground state has a gap, so the real crystal may be no metal, though it's calculated as one here.", "No value is given. It is a semimetal or a poor metal, with a plasma energy of 1.09 eV and 1.05 states per eV per atom in PBEsol for both spins together, whose few or slow carriers depend too much on the functional and the mesh.", "The run's numbers follow all the same. They may be far off.", "The DFT code relaxed the crystal again in PBEsol, starting from the ground state's magnetic order, where its volume is 4.5% larger and its cell's proportions change by 2%. The moments within its atoms' spheres are 2% below the ground state's, and its net moment is 1.00 μB per formula unit, against the ground state's 1.00. Linear response gave its harmonic phonons and their coupling to each spin's electrons, on a mesh that stands for a supercell 13 Å wide.", "With the spins held as they came out, the Boltzmann equation gives a perfect crystal 325 μΩ cm from phonons at 300 K, as the inverse of its mean conductivity. It is 376 in the plane of a and b, and 256 along c. The mean free path, weighted by the current, is 1.33 nm. That is so short that a real crystal's resistivity would begin to saturate.", "Carriers, in PBEsol: those of the majority spin have next to no states at the Fermi level. Those of the minority have a plasma energy of 1.09 eV and 1.05 states per eV per atom, with λ = 0.43 and λ_tr = 0.42. λ_tr counts each collision by how much it turns the current.", "By Ziman's formula, each spin's conductivity goes as its plasma energy squared over λ_tr. If only phonons scatter, and no collision flips a spin, the current's spin polarisation is then −100%.", "By Drude's formula, the resistivity is scaled from the plasma energies on the Fermi surface's mesh to the converged ones. On half as many points along each axis of that mesh, it differs by under 1%. For a spin that carries much of the current, the density of states on the mesh for the Fermi surface is 4% above the converged one, so λ is probably about as much too high. The phonons' own mesh wasn't refined. At q = (0, 0, 1.5) and q = (0.5, 0, 0.5) in the reciprocal axes of the cell that is given, where a distortion would double the primitive cell, the phonons are merely interpolated, so an instability there could be missed.", "The remaining notes are on the crystal's structure and ground state.", "The Pt ions lie on a symmetry axis and, by a rough count from the net moment, may have their d level partly filled. Uniform strains that split it led to no clearly lower state, but no run started from a Jahn–Teller distortion that alternates from ion to ion. So r²SCAN could have missed a gap that needs such a distortion, or an order of the orbitals or charges.", "Spin–orbit coupling takes the ground state's largest spin moment from 0.37 to 0.21 μB."], "on_the_method": {"known_error": "It leaves out magnons and disorder of the spins, and in our tests it gave 0.24 to 0.79 times the measured resistivities of seven magnets that are ordered at 300 K, and Fe's current a polarisation of 21%, against 77% measured in a film (arXiv:2412.20531). Those runs had passed the checks that this one failed."}}, "run_times": {"this_property": ["PBEsol single point (8 atoms, 100 k-points, spin-polarised): 7 s on 4 vCPUs (Intel Xeon).", "PBEsol single point (8 atoms, 10×10×10 k-mesh, spin-polarised): 7 s on 16 vCPUs (Intel Xeon).", "PBEsol relaxation (8 atoms, 432 k-points, spin-polarised, 7 steps): 6 s on 16 vCPUs (Intel Xeon).", "PBEsol DFPT electron–phonon coupling with its ground state and Boltzmann resistivity (8 atoms, 432 k-points, 16-point q-mesh, 8,192-point fine k- and q-mesh, spin-polarised): 12 min on 60 vCPUs (Intel Xeon).", "Together these used 12 vCPU-hours."]}}